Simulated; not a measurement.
{"formula": "Zr4IrAl", "space_group": "I422", "property": "Mössbauer parameters", "of": {"nucleus": "193Ir"}, "method": {"name": "r²SCAN", "program": "dft", "known_error": "These runs use's own PAW data, which differ from the ground state's."}, "notes": ["Spin–orbit coupling is left out, which can move the gradients at and beside Ir. In our tests it moved some heavy elements' by next to nothing, and Bi's in Bi₂Se₃ by over half."], "values": {"sites": {"Ir": {"isomer_shift_mm_per_s": 2.21, "quadrupole_splitting_mm_per_s": -1.5, "Vzz_1e21_V_per_m2": -9.73, "asymmetry": 0, "Vzz_axis": "along c (towards a neighbouring Al)"}}}, "structure": {"cell": {"a": 6.737, "c": 5.363}, "sites": [["Zr", "8j", 0.1598, 0.6598, 0.25], ["Ir", "2a", 0, 0, 0], ["Al", "2b", 0, 0, 0.5]], "relaxed_in": "r²SCAN", "starting_structure": "a calculated one from the Alexandria database"}, "ground_state": {"method": "r²SCAN", "program": "dft", "energy_above_hull_meV_per_atom": 61, "magnetic_order": "none"}, "notes_on_the_results": {"notes": ["The parameters are for atoms at rest. Velocities are for the γ ray of 73 keV. The splitting has the sign of eQVzz, for the ground level's tabulated quadrupole moment Q of +751 mb (Stone, IAEA, INDC(NDS)-0833, 2021).", "By Löwdin's projections in the DFT code, Ir's d orbitals hold 8.03 electrons, and dxy + dx²−y² − (dxz + dyz)/2 − dz² is +0.02, with z along the axis of Vzz. These counts move charge from anions to cations, so they compare only between sites with like neighbours, and to about 0.03 electron. A positive imbalance makes Vzz more positive, but uneven p orbitals, which aren't counted, often outweigh it.", "The isomer shift is against Ir metal, from the density at the nucleus by a straight line that is fitted to the measured shifts of 7 sites. So few sites make the known error itself unsure, and five of them are complex ions, which we calculated in salts of our own choice."]}, "run_times": {"this_property": ["r²SCAN single point with electric field gradients (6 atoms, 15×15×15 k-mesh): 46 s on 4 vCPUs (Intel Xeon).", "r²SCAN single point with electric field gradients on a coarser k-mesh as a check (6 atoms, 1,536 k-points): 21 s on 4 vCPUs (Intel Xeon).", "r²SCAN single point (6 atoms, 9×9×9 k-mesh): 15 s on 4 vCPUs (AMD EPYC).", "Together these used 5.5 vCPU-minutes."]}}